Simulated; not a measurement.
{"formula": "LaPtGeSi2", "space_group": "I4mm", "property": "plasma frequency and Fermi velocity", "method": {"name": "r²SCAN", "program": "The DFT code and BoltzTraP2 26.3.1", "known_error": "In our tests on 28 metals, its plasma frequencies missed the measured ones by 13% in the median and were mostly too high, most of all in the magnets Fe and FeSn, at 1.7 and 2.6 times the measured."}, "notes": ["BoltzTraP2 interpolated the bands from 528 irreducible k-points. The sums over the Fermi surface are at 300 K, without spin–orbit coupling. The plasma frequency is Drude's, unscreened. All electrons are taken to have one mean free path λ, which isn't calculated. Correlations that make electrons heavier are left out."], "structure": {"cell": {"a": 4.407, "c": 9.819}, "sites": [["La", "2a", 0, 0, 0], ["Pt", "2a", 0, 0, 0.3403], ["Ge", "2a", 0, 0, 0.5977], ["Si", "4b", 0, 0.5, 0.2392]], "relaxed_in": "r²SCAN", "starting_structure": "a calculated one from the Open Quantum Materials Database"}, "values": {"plasma_frequency_eV": 4.4, "rms_fermi_velocity_1e5_m_per_s": 7.61, "resistivity_times_mean_free_path_1e-16_ohm_m2": 20.6, "lowest_plasma_frequency_eV": 2.65, "highest_plasma_frequency_eV": 5.05, "resistivity_times_mean_free_path_along_best_axis_1e-16_ohm_m2": 16.2, "resistivity_times_mean_free_path_along_worst_axis_1e-16_ohm_m2": 45.5}, "ground_state": {"method": "r²SCAN", "program": "dft", "energy_above_hull_meV_per_atom": 42, "magnetic_order": "none"}, "notes_on_the_results": {"notes": ["The plasma frequency is 5.05 eV in the ab plane and 2.65 along c, with a root mean square of 4.40. On their own k-mesh, these sums have 0.24 states per eV and atom at the Fermi level.", "The resistivity times λ is 16.2 × 10⁻¹⁶ Ω m² in the ab plane and 45.5 along c, with a harmonic mean of 20.6."]}, "run_times": {"this_property": ["r²SCAN single point with band energies, 4 runs (5 atoms, 512 k-points): from 12 s (bands at 89 k-points) to 32 s (bands at 320 k-points) on 4 vCPUs (AMD EPYC), summing to 86 s.", "r²SCAN single point with band energies (5 atoms, 512 k-points, bands at 528 k-points): 8 s on 16 vCPUs (AMD EPYC).", "BoltzTraP2, band interpolation and Boltzmann transport, 3 runs (5 atoms, 3 bands): from 8 s (180 irreducible k-points) to 10 s (89 irreducible k-points) on 4 vCPUs (AMD EPYC), summing to 27 s.", "Together these used 9.7 vCPU-minutes."]}}